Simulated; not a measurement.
{"material": "CuSn with Ni on 2 of 10 Cu sites", "family": "alloyed compounds of solder joints and wire bonds", "design": {"compound": "CuSn", "pad_additive": "Ni", "pad_percent": 20, "solder_additive": "none", "solder_percent": 40}, "formula": "Cu4NiSn5", "started_from": "a structure of the plain compound from a list of calculated crystals, which a learned potential may have relaxed", "space_group_of_that_start": "P6_3/mmc", "method": "r²SCAN, at 0 K, with the cell and atoms relaxed and without spin–orbit coupling", "check_against_measurements": {"summary": "For plain compounds the change of volume passed its check against diffraction, where differences between two missed by 1.6 percentage points (root mean square, 106 crystals), or 2.1 for those of Fe and Co (19). So did an additive's effect on it in alloys without Fe or Co, missing by 0.8 in 10 series. The heat was compared with calorimetry on 52 crystals, and on 11 additions, whose effects it missed by 3.7 kJ for each mole of atoms, against a bar of 2.5, and the energy above rivals is unchecked.", "properties": {"change of volume": {"bar": "missed, with an error in an additive's effect of 1.01 percentage points in alloys with Fe or Co, the only ones that missed, against a bar of 1 and 1.7 for predicting no change", "least_change_taken_as_resolved": "2.2 percentage points"}, "heat of reaction": {"bar": "missed, with an error in a change of 11 kJ for each mole of atoms, against a bar of 8 and 27 for predicting no change", "least_change_taken_as_resolved": "11.1 kJ/mol of atoms"}}}, "warnings": "The compound is in the lowest of the ordered structures that were tried, which isn't always the one that is known, and it may form only when hot or under pressure. Most measured compounds of Cu, Ni, Fe and Co give out more heat than is calculated, so a positive heat needn't mean that one doesn't form. The rivals are the elements and a list of binary compounds, calculated in the same way, with no solid solutions or ternary compounds. Phonons aren't tested.", "volume_change_on_forming_from_the_solid_elements_percent": -6.29, "heat_of_formation_kJ_per_mole_of_atoms": -9.9, "energy_above_its_rivals_kJ_per_mole_of_atoms": -0.63, "rivals_lowest_mixture_by_shares_of_the_atoms": {"CuSn": 0.8, "NiSn": 0.2}, "largest_move_of_an_atom_on_relaxing_angstrom": 0.08, "largest_strain_of_the_cells_shape_percent": 0.8, "passes_the_test_of_stability": true, "test_of_stability": "On relaxing, no atom moves by over 0.6 Å and the cell's shape strains by at most 12%. The crystal also lies at most 5 kJ for each mole of atoms above its rivals, or, if the compound without additives already lies above its own rivals, at most 5 kJ more than that.", "volume_cubic_angstrom_per_atom": 18.189, "density_g_per_cm3": 8.275, "structure_before_relaxing": {"cell_angstrom": [[6.4728, 0.0, 0.0], [-0.0, 7.1241, 0.0], [-0.0613, -3.5621, 7.9398]], "symbols": ["Cu", "Cu", "Sn", "Sn", "Cu", "Cu", "Sn", "Sn", "Cu", "Ni", "Sn", "Sn", "Cu", "Ni", "Sn", "Sn", "Cu", "Cu", "Sn", "Sn"], "fractional_positions": [[0.1, 0.2, 0.4], [0.4, 0.3, 0.6], [0.45, 0.31667, 0.3], [0.75, 0.08333, 0.5], [0.3, 0.6, 0.2], [0.6, 0.7, 0.4], [0.65, 0.71667, 0.1], [0.95, 0.48333, 0.3], [0.9, 0.8, 0.6], [0.2, 0.9, 0.8], [0.25, 0.91667, 0.5], [0.55, 0.68333, 0.7], [0.5, 0.0, 0.0], [0.8, 0.1, 0.2], [0.85, 0.11667, 0.9], [0.15, 0.88333, 0.1], [0.7, 0.4, 0.8], [0.0, 0.5, 0.0], [0.05, 0.51667, 0.7], [0.35, 0.28333, 0.9]]}, "structure_after_relaxing": {"cell_angstrom": [[6.4756, -0.0014, 0.0418], [-0.0016, 7.0812, -0.0021], [-0.009, -3.5428, 7.9344]], "symbols": ["Cu", "Cu", "Sn", "Sn", "Cu", "Cu", "Sn", "Sn", "Cu", "Ni", "Sn", "Sn", "Cu", "Ni", "Sn", "Sn", "Cu", "Cu", "Sn", "Sn"], "fractional_positions": [[0.10587, 0.20054, 0.40096], [0.40132, 0.299, 0.60026], [0.45978, 0.31414, 0.29855], [0.75214, 0.08384, 0.4926], [0.2997, 0.60194, 0.19903], [0.59868, 0.701, 0.39974], [0.65556, 0.72497, 0.1027], [0.9461, 0.47469, 0.29705], [0.89413, 0.79946, 0.59904], [0.19931, 0.89984, 0.79972], [0.24786, 0.91616, 0.5074], [0.54022, 0.68586, 0.70145], [0.5, 0.0, 0.0], [0.80069, 0.10016, 0.20028], [0.85778, 0.11194, 0.90529], [0.14222, 0.88806, 0.09471], [0.7003, 0.39806, 0.80097], [0.0, 0.5, 0.0], [0.0539, 0.52531, 0.70295], [0.34444, 0.27503, 0.8973]]}, "additives_sites": "One ordered arrangement, the lowest that the learned potential PET-MAD found on relaxing candidates. It also gave the starting volume.", "unused_percentage": "Where the design's additive is \"none\", nothing is added, and the percentage beside it has no effect.", "run_times": ["search of arrangements with the learned potential PET-MAD (20 atoms): 48 s on 16 vCPUs (AMD EPYC).", "r²SCAN relaxation of the cell, 2 runs (20 atoms): 340 to 573 s each on 16 vCPUs (AMD EPYC).", "r²SCAN bands in the DFT code (20 atoms): 75 s on 16 vCPUs (AMD EPYC)."]}